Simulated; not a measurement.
{"formula": "Rb2K3PuO6", "space_group": "C2/m", "property": "electric field gradients and quadrupole couplings", "method": {"name": "r²SCAN+U (U = 1 eV on Pu)", "program": "dft", "known_error": "In our tests on 74 crystals, none a known magnet or with a U, 83 quadrupole couplings lay typically 10% from the measured ones, but small ones can be far off, and in four salts with nearly degenerate d orbitals Fe's Mössbauer splittings were mostly 1.6 to 3 times too large."}, "notes": ["The gradients are for atoms at rest. Vzz is the tensor's principal value of largest size. A coupling is the size of eQVzz/h, for the isotope's tabulated quadrupole moment Q (Stone, IAEA, INDC(NDS)-0833, 2021). A site's number counts its element's sites in the structure's order.", "Spin–orbit coupling is left out, which can move the gradients at and beside Pu. In our tests it moved some heavy elements' by next to nothing, and Bi's in Bi₂Se₃ by over half.", "The gradients are those of the magnetic state, whose order, uneven filling of the orbitals or slight distortion can give a site a gradient or an asymmetry that the structure's symmetry forbids. Where it makes a site's atoms differ, the largest is given. An NQR line leaves out the hyperfine field of that order, which would split it.", "The remaining notes are on the crystal's structure and ground state.", "With spin–orbit coupling a gap in r²SCAN+U is usually too narrow, so it needn't be nearer the real one than the gap without.", "r²SCAN+U can choose the wrong magnetic order, or give one to a crystal that really has none."], "caution": "Some of these results are doubtful; see the notes after them.", "values": {"sites": {"Rb": {"Vzz_1e21_V_per_m2": 9.93, "asymmetry": 0.12, "isotope": "87Rb", "quadrupole_coupling_size_MHz": 32.1, "highest_NQR_line_MHz": 16.1}, "K1": {"Vzz_1e21_V_per_m2": -6.77, "asymmetry": 0.74, "Vzz_axis": "at 33° to its shortest bond (to O)", "isotope": "39K", "quadrupole_coupling_size_MHz": 9.87, "highest_NQR_line_MHz": 5.36}, "K2": {"Vzz_1e21_V_per_m2": -3.67, "asymmetry": 0.46, "Vzz_axis": "at 63° to its shortest bond (to O)", "isotope": "39K", "quadrupole_coupling_size_MHz": 5.35, "highest_NQR_line_MHz": 2.77}, "Pu": {"Vzz_1e21_V_per_m2": null}, "O1": {"Vzz_1e21_V_per_m2": 5.69, "asymmetry": 0.09, "isotope": "17O", "quadrupole_coupling_size_MHz": 3.52, "highest_NQR_line_MHz": 1.05}, "O2": {"Vzz_1e21_V_per_m2": 5.66, "asymmetry": 0.05, "isotope": "17O", "quadrupole_coupling_size_MHz": 3.51, "highest_NQR_line_MHz": 1.05}}}, "structure": {"cell": {"a": 6.743, "b": 11.562, "c": 6.342, "beta": 111.77}, "sites": [["Rb", "4g", 0, 0.1668, 0], ["K", "2c", 0, 0, 0.5], ["K", "4h", 0, 0.3376, 0.5], ["Pu", "2b", 0, 0.5, 0], ["O", "4i", 0.322, 0, 0.1924], ["O", "8j", 0.1902, 0.3764, 0.2049]], "relaxed_in": "r²SCAN+U (U = 1 eV on Pu)", "starting_structure": "a calculated one from the Alexandria database"}, "ground_state": {"method": "r²SCAN+U", "program": "dft", "energy_above_hull_meV_per_atom": 11, "magnetic_order": "ferromagnetic", "kind_of_order_is_decided_in_this_method": false}, "notes_on_the_results": {"notes": ["In 10²¹ V/m², Vzz comes out as −7.95 (asymmetry 0.93) at Pu. That isn't given as a value, since the f shell may be partly filled, and this calculation can't be relied on for which of its orbitals are filled.", "Where the asymmetry is near 1, Vzz's sign and axis say little.", "The remaining notes are on the crystal's structure and ground state.", "The ground state's moments on plutonium are the spins alone, without the orbital moments that spin–orbit coupling brings. The real moments on plutonium, and their order, may be quite different, or they may vanish.", "The magnetic order is undecided, since the lowest states are too close to rank with confidence.", "The electrons with a U may settle in several states, and this is the lowest that a search found in this cell."]}, "run_times": {"this_property": ["r²SCAN+U single point with electric field gradients (12 atoms, 180 k-points, spin-polarised): 34 s on 16 vCPUs (Intel Xeon)."]}}